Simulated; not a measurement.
{"fragment": "CCHCH2CHCCHCH2CO", "formula": "C8H7O", "face": "Ir(111)", "about": "Part of a network of reactions for the thermal atomic layer deposition of Ir on itself. The slab was cut from the crystal at rev-vdW-DF2's lattice (a = 3.859 Å), and is 11.1 Å thick, with its lowest 67% of atoms held. In rev-vdW-DF2's tests of this slab with Cl, CO and an adatom, a finer k-mesh than the energies' moved an energy of adsorption by up to 0.02 eV (1.0%), a wider cell (where the site was the same) by 0.05 eV (2.3%), and more held layers by 0.06 eV (2.9%), where the percentages are of those energies' mean size.", "method": "Plane-wave PAW DFT. rev-vdW-DF2 made the structures and vibrations, from starts that learned potentials proposed, and r²SCAN+rVV10, optB88-vdW and RPBE are single points on those structures. optB88-vdW is close kin to rev-vdW-DF2, so their agreement shows little, and RPBE has no dispersion, so it binds large fragments too weakly. A star marks what is adsorbed. Each fragment is alone in its cell on a clean face, where a film that grows is crowded and rough. Energies are electronic, with no zero-point energy unless they say so. The slab is Ir96, with its lowest 64 atoms held, in a cell of 1.03 nm² by 27.5 Å, with a dipole correction. Its k-mesh is 2×2 shifted for structures and 3×3 shifted for energies, which are extrapolated from a Gaussian smearing of 0.2 eV. Each energy had a search for lower electronic states. rev-vdW-DF2's also tested for a magnet, and the other methods have spin only where it found one. Free molecules and solids were relaxed in rev-vdW-DF2 too, in cells and meshes of their own, and each method has one cutoff for them and the slab. Atoms count as bonded within 1.22 times the sum of their covalent radii plus 0.1 Å, and hollows of different stacking aren't told apart. Wavenumbers are with the slab held still, so by the reduced mass the stretch of a bond to one of its atoms is too low, by up to about half where that atom is much the lighter.", "search": "The learned potential PET-MAD relaxed 112 starts, which were made by docking it at random sites. It then tried 96 changes to the lowest. Another learned potential relaxed 144 more starts. DFT relaxed 5 of the proposed structures.", "known_errors": ["Against 9 binding energies of H, O and small molecules on Ru, Rh and Ir, derived from measurements, the mean absolute error was 0.33 eV (29% of the mean size) in rev-vdW-DF2, 0.49 (43%) in r²SCAN+rVV10, 0.33 (29%) in optB88-vdW and 0.29 (25%) in RPBE. In rev-vdW-DF2, all of them were too strong. RPBE's error is mostly that of NH₃ and two alkanes, which it binds too weakly or not at all. In rev-vdW-DF2, 7 differences between them of over 0.2 eV (0.61 on average) were 25% off, and 100% had the right sign. So rev-vdW-DF2 missed our pass mark (0.2 eV and 25%, with differences under 50% off and 85% right in sign). Trends between faces are barely tested. No measured case had a halogen, a precursor or a large ligand, or was on Mo or a compound.", "A random 75 early fragments were searched again, about three times as hard and from another seed. In rev-vdW-DF2 that found a state over 0.1 eV lower (3% of a mean formation energy) in 6 of them, by at most 0.8 eV. The larger ones among them had had about 50 to 65 starts on PET-MAD, where later ones have 112."], "first_starts_that_became_something_else_on_PET-MAD": {"CHCCH2CHCCHCH2CO*": 4, "cyclo[C(CHCH2CO)CCHCH2CH]*": 4, "cyclo[C(O)CH(CH2CHC)CCHCH2]*": 3, "cyclo[C(CHCH2CHC)C(O)CH2CH]*": 2, "others": 2}, "formation_energy_eV": {"reaction": "8 CH4(g) + H2O(g) → CCHCH2CHCCHCH2CO* + 13.5 H2(g)", "rev-vdW-DF2": 6.67, "r²SCAN+rVV10": 7.27, "optB88-vdW": 6.84, "RPBE": 9.97, "range": "3.30 eV, 43% of their mean size (0.60 eV without RPBE)", "signs": "agree"}, "in_rev-vdW-DF2": {"bonded": "C to 3 Ir; C to 1 Ir (×4); C to 2 Ir; O to 1 Ir", "bonds_to_the_slab_Å": {"C1–Ir(s)": [1.98, 2.01, 2.12], "C2–Ir(s)": [2.19], "C7–Ir(s)": [2.12], "C9–Ir(s)": [2.05, 2.24], "C10–Ir(s)": [2.17], "C15–Ir(s)": [1.97], "O16–Ir(s)": [2.2]}, "own_bonds_Å": {"C1–C2": 1.42, "C2–C4": 1.51, "C4–C7": 1.52, "C7–C9": 1.47, "C9–C10": 1.44, "C10–C12": 1.53, "C12–C15": 1.5, "C15–O16": 1.27}, "bader_charge_e": -0.83, "bader_charges_e": {"C1": -0.38, "C2": -0.06, "C4": 0.07, "C7": -0.08, "C9": -0.21, "C10": -0.07, "C12": 0.05, "C15": 0.65, "O16": -1.04}, "work_function_eV": {"clean": 5.75, "with_it": 4.53}, "d_band_centre_of_the_bonded_atoms_when_clean_eV": -2.13, "largest_move_of_a_slab_atom_Å": 0.29, "wavenumbers_cm-1": "111 145 175 216 237 315 332 360 370 390 413 420 471 505 555 582 591 626 736 815 857 863 894 908 943 987 1001 1060 1100 1144 1168 1178 1205 1251 1258 1324 1350 1361 1372 1382 1405 2848 2900 2939 2952 2961 2975 3023", "poses_and_their_eV_above_it_on_the_structures_mesh": [["C to 3 Ir; C to 1 Ir (×4); C to 2 Ir; O to 1 Ir", 0.0], ["C to 3 Ir; C to 1 Ir (×4); C to 2 Ir; O to 1 Ir", 0.02], ["C to 3 Ir; C to 1 Ir (×3); C to 2 Ir (×2); O to 1 Ir", 0.04], ["C to 3 Ir (×2); C to 1 Ir (×4)", 0.07], ["C to 3 Ir; C to 1 Ir (×4); C to 2 Ir", 0.09]], "structure_Å": "C1 0.00 0.00 1.36; C2 -0.95 0.64 2.20; H3 -1.69 0.01 2.70; C4 -0.67 1.97 2.87; H5 -0.27 1.77 3.89; H6 -1.62 2.50 3.00; C7 0.31 2.87 2.13; H8 0.44 3.82 2.68; C9 1.60 2.27 1.76; C10 2.85 2.81 2.26; H11 2.71 3.73 2.84; C12 3.98 1.96 2.85; H13 3.55 1.17 3.49; H14 4.61 2.60 3.49; C15 4.86 1.30 1.83; O16 6.08 1.07 2.10; Ir(s) 0.04 -1.53 0.10; Ir(s) -1.43 0.89 0.07; Ir(s) 1.46 0.85 0.28; Ir(s) -0.04 3.28 0.08; Ir(s) 2.79 3.25 0.13; Ir(s) 4.16 0.84 0.06; Ir(s) 6.84 0.85 0.05"}, "run_times": ["a search for a fragment's poses with the learned potential PET-MAD (112 atoms): 709 s on 16 vCPUs (AMD EPYC).", "relaxations with a learned potential, and not DFT (112 atoms): 11 s on one shared H100.", "rev-vdW-DF2 relaxation of a slab, 6 runs (96 to 112 atoms): 58 to 216 s each on 16 vCPUs (AMD EPYC).", "rev-vdW-DF2 single point on a slab, with a search for lower electronic states, 3 runs (96 to 112 atoms): 30 to 646 s each on 16 vCPUs (AMD EPYC).", "r²SCAN+rVV10 single point on a slab, with a search for lower electronic states, 2 runs (96 to 112 atoms): 206 to 393 s each on 16 vCPUs (AMD EPYC).", "optB88-vdW single point on a slab, with a search for lower electronic states, 2 runs (96 to 112 atoms): 52 to 124 s each on 16 vCPUs (AMD EPYC).", "RPBE single point on a slab, with a search for lower electronic states, 2 runs (96 to 112 atoms): 39 to 64 s each on 16 vCPUs (AMD EPYC).", "rev-vdW-DF2 force constants of an adsorbate by finite differences in the DFT code, 3 runs (112 atoms): 678 to 1,160 s each on 16 vCPUs (AMD EPYC)."]}